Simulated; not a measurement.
{"formula": "HfMoO4", "space_group": "C2/m", "property": "surface energy and band edges", "of": {"face": "(0 1 0)", "termination": "O, with HfMoO2 at 1.33 Å beneath it as cut"}, "method": {"name": "r²SCAN+U (U = 2.7 eV on Mo) on a slab, with HSE06 for the band edges that are marked so", "program": "dft", "known_error": "Magnets with a gap are untested, and on ten faces of other crystals ionisation energies were on average 0.8 eV too low in r²SCAN and 0.4 eV off in HSE06, and up to 1.7 and 1.1 too low. No slab in those tests had a U."}, "notes": ["Those differ slightly, which adds to the error of any difference between the runs, and can by itself fail a check.", "The slab was started in the crystal's magnetic order, and no other was tried at the face.", "The band edges are the crystal's own, and leave out the face's states in the gap.", "The moments are sizes, for each element's outermost atoms, however deep those lie. Each is within a sphere whose radius is about 0.4 of its atom's shortest bond, so a change in that bond at the face changes the value by that alone.", "The cut breaks 9.2 Mo–O (2.03 Å) bonds per nm², for the two new faces together.", "In the slab's middle, the orbitals that have a U started from the crystal's own filling. Near its faces they went on from a thinner slab's, which had started from that too. The free atoms were slightly shaken. The outer ions' other fillings weren't searched, and one may lie lower.", "The slab is bare and stoichiometric. A learned potential (PET-OMat) chose its cut and starting positions, from which r²SCAN+U relaxed it, with its middle held. A reconstruction may have been missed.", "The values leave out spin–orbit coupling.", "The remaining notes are on the crystal's structure and ground state.", "The gap in r²SCAN+U may be too narrow, but a U on Mo or W can also open a gap in a crystal that is really a metal.", "r²SCAN+U can choose the wrong magnetic order, or give one to a crystal that really has none.", "With a U, an order of the d orbitals can distort a crystal far more than it really does."], "caution": "Some of these results are doubtful; see the notes after them.", "values": {"surface_energy_J_per_m2": 1.32, "ionisation_energy_eV": 6.51, "electron_affinity_eV": 4.97, "ionisation_energy_hse06_eV": 6.5, "electron_affinity_hse06_eV": 4.74, "gap_at_face_eV": 1.2, "filled_surface_states_above_valence_top_eV": 0.22, "empty_surface_states_below_conduction_bottom_eV": 0.13, "tensile_surface_stress_averaged_over_directions_N_per_m": 0.8, "outer_atoms_move_out_from_slab_middle_A": {"O": 0.0}, "moment_within_spheres_of_topmost_atoms_μB": {"Mo": 1.06}, "their_moment_within_spheres_in_the_crystal_μB": {"Mo": 1.15}}, "structure": {"cell": {"a": 6.747, "b": 6.711, "c": 3.216, "beta": 91.38}, "sites": [["Hf", "2a", 0, 0, 0], ["Mo", "2d", 0, 0.5, 0.5], ["O", "4h", 0, 0.1975, 0.5], ["O", "4i", 0.3098, 0, 0.0119]], "relaxed_in": "r²SCAN+U (U = 2.7 eV on Mo)", "starting_structure": "a calculated one from the Alexandria database", "slab": {"atoms": 72, "thickness_A": 20.1, "surface_cell": {"a": 3.22, "b": 13.49, "gamma": 88.6}}}, "ground_state": {"method": "r²SCAN+U", "program": "dft", "energy_above_hull_meV_per_atom": 56, "magnetic_order": "antiferromagnetic"}, "notes_on_the_results": {"notes": ["In HSE06 the crystal and the slab may have their open shells in different states, so its band edges are less sure.", "The surface stress isn't converged with thickness: a thinner slab gives 1.5 N/m.", "The remaining notes are on the crystal's structure and ground state.", "The crystal's relaxation began in space group Cmmm with 6 atoms in the primitive cell, and didn't keep that symmetry.", "A U works against bonds between atoms of Mo or W, and favours moments in their place. In this crystal, atoms of Mo or W have moments, and their polyhedra share edges or faces. Not all such neighbours really bond. But if these do, their moments, their couplings and the gap may be false, and a form with shorter bonds may be more stable. An oxide may also seem much more stable than it is: of 36 with such moments, the U lowered the energy above the hull in 28, and by over 100 meV per atom in 11."]}, "run_times": {"this_property": ["The learned potential PET-OMat, first guess at the structure, which DFT may not use (12 atoms): 22 s on 4 vCPUs (AMD EPYC).", "The learned potential PET-OMat, screening and relaxations of candidate slabs, 3 runs (at most 96 atoms): from 57 s (1 face) to 4.2 min (14 faces) on 16 vCPUs, summing to 6.9 min.", "r²SCAN+U relaxation in a fixed cell, 9 runs (spin-polarised): from 28 s (12 atoms, 105 k-points, 7 steps) to 28 min (96 atoms, 6 k-points, cell with vacuum, 15 steps) on 16 vCPUs (Intel Xeon), summing to 43 min.", "r²SCAN+U single point, 12 runs (spin-polarised): from 10 s (12 atoms, 105 k-points) to 4.0 min (96 atoms, 15 k-points, cell with vacuum) on 16 vCPUs (Intel Xeon), summing to 14 min.", "r²SCAN+U single point with band energies, 2 runs (spin-polarised, cell with vacuum): 2.9 min (36 atoms, 35 k-points, bands at 53 k-points) and 7.0 min (72 atoms, 14 k-points, bands at 29 k-points) on 16 vCPUs (Intel Xeon).", "r²SCAN+U single point with band energies (12 atoms, 60 k-points, bands at 1 k-point, spin-polarised): 23 s on 4 vCPUs (Intel Xeon).", "HSE06 single point with band energies (12 atoms, 60 k-points, bands at 6 k-points, spin-polarised): 44 s on 16 vCPUs (AMD EPYC).", "PBEsol+U single point, 2 runs (12 atoms, 18 k-points, spin-polarised): 5 to 6 s each on 4 vCPUs (AMD EPYC).", "PBEsol+U search for the lowest filling of the orbitals (12 atoms, 18 k-points, spin-polarised, light settings): 18 s on 4 vCPUs (AMD EPYC).", "HSE06 single point with band energies (12 atoms, 60 k-points, bands at 6 k-points, spin-polarised): 2.9 min on 16 vCPUs (AMD EPYC).", "HSE06 single point, 2 runs (spin-polarised, cell with vacuum): 7.2 min (24 atoms, 12 k-points) and 36 min (48 atoms, 4 k-points) on 16 vCPUs (Intel Xeon).", "Together these used 32 vCPU-hours.", "These runs were for 3 cuts of its faces together."]}}